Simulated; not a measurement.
{"formula": "Y2Ni3RuAs4", "space_group": "P-4m2", "property": "magnetic moments under pressure", "method": {"name": "r²SCAN, from cells of slightly less and more volume with the shape and atoms relaxed, at 0 K", "program": "dft", "known_error": "In our tests of r²SCAN on three strongly magnetic metals, the net moment's fall with pressure was within 12% of the measured one in two of them, but three times too small in YFe₂, and in 29 crystals whose d ln m/d ln V was 1 or more, another meta-GGA found no magnetic order in half, and typically differed by a factor of two in the rest."}, "caution": "The crystal's structure or ground state is in some doubt; see the notes after the results.", "values": {"log_moment_slope_with_log_volume": 2.42, "hydrostatic_bulk_modulus_GPa": 140}, "structure": {"cell": {"a": 4.124, "c": 9.553}, "sites": [["Y", "2g", 0, 0.5, 0.2552], ["Ni", "1a", 0, 0, 0], ["Ni", "2g", 0, 0.5, 0.6193], ["Ru", "1b", 0.5, 0.5, 0], ["As", "1c", 0.5, 0.5, 0.5], ["As", "1d", 0, 0, 0.5], ["As", "2g", 0, 0.5, 0.8607]], "relaxed_in": "r²SCAN", "starting_structure": "a calculated one from the Alexandria database"}, "ground_state": {"method": "r²SCAN", "program": "dft", "energy_above_hull_meV_per_atom": 82, "magnetic_order": "ferromagnetic", "kind_of_order_is_decided_in_this_method": false}, "notes_on_the_results": {"notes": ["With 2% less and more volume (steps of 0.02 in ln V), and the shape and atoms relaxed, in the same magnetic order, the pressure changes by +2.94 and −2.67 GPa, which is a bulk modulus of 140 GPa. Each 1% of volume changes a by 0.37% and c by 0.26%.", "The integral of the spin density's size, which is 0.09 μB per atom, changes by −4.43% when squeezed and by +5.24% when stretched, so d ln m/d ln V is 2.42. The net moment changes by −0.025 and +0.029 μB per formula unit.", "The remaining notes are on the crystal's structure and ground state.", "The magnetic order is undecided, since the lowest states are too close to rank with confidence. DFT often gives a metal weak moments that the real one lacks, so this one's may not be real."]}, "run_times": {"this_property": ["r²SCAN relaxation in a fixed cell, 5 runs (10 atoms, 576 k-points, spin-polarised): from 18 s (1 step) to 51 s (4 steps) on 16 vCPUs, summing to 2.7 min."]}}